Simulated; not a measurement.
{"formula": "MgSc2Se4", "space_group": "I-42d", "property": "elastic stiffness", "method": {"name": "r²SCAN, from the stresses under small strains with the atoms relaxed, at 0 K", "program": "dft", "known_error": "In our tests of r²SCAN on semiconductors and insulators without moments, the bulk modulus was typically 6% from the measured one (167 crystals), and the shear modulus 4%, mostly too high (57)."}, "notes": ["The remaining notes are on the crystal's structure and ground state.", "The gap in r²SCAN is typically 20 to 30% too narrow, by our tests."], "caution": "Some of these results are doubtful; see the notes after them.", "structure": {"cell": {"a": 9.193, "c": 7.863}, "sites": [["Mg", "4a", 0, 0, 0], ["Sc", "8d", 0.2649, 0.25, 0.125], ["Se", "16e", 0.0491, 0.2388, 0.3632]], "relaxed_in": "r²SCAN", "starting_structure": "a calculated one from the Alexandria database"}, "values": {"bulk_modulus_GPa": null, "shear_modulus_GPa": null, "young_modulus_GPa": null, "poisson_ratio": null, "elastically_stable": null, "elastic_constants_GPa": null, "density_g_per_cm3": 4.3}, "ground_state": {"method": "r²SCAN", "program": "dft", "energy_above_hull_meV_per_atom": 72, "magnetic_order": "none"}, "notes_on_the_results": {"notes": ["A strain of about 1% moves atoms by up to 0.98 Å, and that cell ends about 4 meV per atom below the relaxed crystal. So the crystal is unstable, or only a small barrier keeps it from a lower structure, and there are no reliable elastic constants. Atoms of the site Mg move furthest, one of them roughly along c, under the strain ε₂ = +1%, ε₅ = +1.5% (x along a and y in the plane of a and b).", "A linear fit to the stresses all the same gives, in GPa, C₁₁ = −22.5, C₁₂ = 145, C₁₃ = 39.6, C₃₃ = 98.9, C₄₄ = 34.3, C₆₆ = −77.2 (atoms relaxed under strains of about 1%, x along a and y in the plane of a and b). By those the crystal would be mechanically unstable, but such a fit can't show that it is. These numbers may be far off, and don't count as results.", "That fit includes the lower structure's stress, so its numbers aren't this crystal's.", "The remaining notes are on the crystal's structure and ground state.", "The crystal lies 72 meV per atom above another structure of this formula, one from the Materials Project in space group Fd-3m."]}, "run_times": {"this_property": ["r²SCAN relaxation in a fixed cell for the elastic constants, 4 runs (14 atoms, 4×4×4 k-mesh): from 21 s (7 steps) to 1.9 min (8 steps) on 16 vCPUs (Intel Xeon), summing to 4.7 min."]}}